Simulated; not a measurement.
{"material": "amorphous SiO₂/largely crystalline HfO₂ with an oxide layer of 50% Ca and 50% Pb", "family": "dipole layers between amorphous silica and largely crystalline hafnia", "design": {"dopant": "Ca", "codopant": "Pb", "share": 50}, "added_cations_1e14_per_cm2": {"Ca": 3.63, "Pb": 3.63}, "method": "Learned potentials made this structure. NEP89 quenched the two films, and PET-MAD relaxed them, and then, with every mass set to 25 u, melted the middle of the stack at 5000 K, held it at 3200 K for 4.5 ps, cooled it to 1400 K in 9 ps and then to 100 K, and relaxed it. r²SCAN at 500 eV (PAW, Γ point, dipole correction) then relaxed it for up to 12 steps, towards 0.12 eV/Å. Atoms tagged 0 stayed where the potentials put them, and those tagged 2 moved as one body. The undoped stacks' and crystalline oxides' values were calculated beforehand in the DFT code, with the same PAW files. A threshold shift is the vacuum step of a blank, which is the same stack with a layer of HfO₂, less this stack's.", "check_against_measurements": "This method missed its check: for six elements, differences between mean shifts were 0.32 V off, where 0.25 was allowed and predicting no change gives 0.44. That supports a large change's direction, and not its size. The other quantities are unchecked. No measured shift was compared for Ca. No measured shift was compared for Pb.", "limits": "There is no silicon channel, gate metal or fixed charge, and the layer was put at the interface by hand. The potentials have no explicit long-range electrostatics. PET-MAD's energies favour large dipoles more than r²SCAN's do, so it probably exaggerates differences between layers. The slab's free faces can set its gap. The melt's height is fixed by an assumed volume for each oxide, which the added thickness mostly repeats.", "note": "This is one small glass. Its step scatters from glass to glass by 0.6 to 1.2 V, depending on the layer, so only the mean of many is a prediction. A state's shares are as the DFT code divides it among the atoms, and another division would give other shares.", "zero_of_the_shifts": "The blank only adds HfO₂ to HfO₂, which should shift nothing, yet its vacuum step lies 0.26 ± 0.05 V from that of the stack with no layer, for an unknown cause. So the zero of these shifts is unsure by about that much, and those from the blank were mostly more negative than the measured ones.", "threshold_shift_of_all_cells_V": {"mean": -0.841, "standard_error": 0.073, "cells": 128, "mean_from_the_stack_with_no_layer": -0.576}, "r2SCAN": {"vacuum_step_hafnia_less_silica_eV": -0.701, "slab_gap_eV": 3.002, "highest_filled_state_shares": {"O": 0.72, "Si": 0.04, "Hf": 0.01, "Pb": 0.22, "Ca": 0.0}, "lowest_empty_state_shares": {"O": 0.38, "Si": 0.02, "Hf": 0.03, "Pb": 0.56, "Ca": 0.02}, "threshold_shift_V": -0.215, "largest_force_left_eV_per_angstrom": 0.098, "dopants": {"Ca": {"effective_coordination_number": 5.24, "oxygen_bond_angstrom": 2.365, "share_of_its_oxygens_on_Si": 0.36, "share_of_its_oxygens_on_Hf": 0.68}, "Pb": {"effective_coordination_number": 3.48, "oxygen_bond_angstrom": 2.355, "share_of_its_oxygens_on_Si": 0.57, "share_of_its_oxygens_on_Hf": 0.5}}, "Si_O_Si_bridges": 44, "oxygens_on_one_Si": 8, "O_O_bonds": 0}, "structure_from_the_learned_potentials": {"cell_angstrom": [10.5, 10.5, 30.0], "elements": "O O O O O O O O O O Si O O Si O Si O Si Si Si O O Si O Si Si O O O O O O O O O Si Si Si Si O O O O Si Si Si Si O O O O O O Si O Si Si Si O Si Si O O O Si O O O O O O O O O Hf O O Hf O O O O Hf Hf O Hf Hf O O O O O O O Hf Hf Hf O O O Hf O O O O Hf O O O O O Hf Hf O O O O Hf O O O Hf Hf O O Hf Hf O O O Hf O Hf O O Hf Hf O Hf O Hf O O O Pb O O Ca O Pb O O Pb Ca Ca Ca O O Pb O", "tags": "1111110101100110011011001100011111101000000011001010110101000101010000002122121222221111211211111221122111122212122222112121221122222111112122111111111111111111", "positions_angstrom": [[1.083, 6.972, 11.948], [4.282, 7.436, 13.908], [0.155, 0.031, 13.972], [1.502, 0.59, 10.252], [9.95, 4.88, 11.388], [1.158, 4.661, 13.351], [4.453, 9.65, 7.163], [8.319, 0.885, 13.024], [8.537, 1.467, 6.714], [8.468, 7.017, 11.151], [4.131, 4.106, 11.508], [7.376, 3.233, 5.401], [0.946, 4.693, 7.403], [5.562, 3.062, 13.103], [5.773, 0.213, 11.011], [6.876, 3.673, 9.325], [5.668, 2.308, 6.926], [4.986, 0.105, 12.45], [1.736, 2.158, 10.701], [7.638, 4.477, 6.442], [7.658, 4.611, 10.391], [7.075, 2.092, 9.736], [7.037, 1.801, 6.186], [3.736, 7.984, 9.222], [0.763, 3.08, 13.501], [0.07, 10.341, 9.908], [4.227, 7.091, 6.815], [0.634, 2.072, 6.994], [2.06, 8.692, 7.296], [8.827, 8.784, 13.201], [5.642, 3.401, 11.459], [3.985, 5.485, 10.646], [5.223, 1.489, 13.316], [0.69, 2.433, 11.942], [9.477, 6.275, 13.493], [10.15, 5.696, 7.427], [8.416, 7.306, 12.781], [1.544, 3.213, 7.732], [5.978, 0.838, 9.573], [6.539, 0.26, 5.809], [0.088, 8.867, 9.129], [5.784, 6.479, 8.792], [7.687, 3.846, 7.94], [4.573, 2.698, 8.052], [5.516, 7.818, 12.949], [4.684, 6.862, 10.004], [0.469, 8.68, 7.547], [9.09, 5.178, 6.302], [5.287, 7.563, 11.331], [5.279, 3.87, 8.967], [3.449, 10.262, 12.311], [10.352, 9.984, 6.771], [3.115, 2.884, 11.169], [9.468, 10.25, 12.912], [9.738, 0.863, 8.901], [0.289, 5.775, 12.555], [5.798, 6.813, 7.184], [8.926, 5.664, 10.394], [4.536, 1.378, 9.008], [9.944, 0.983, 7.301], [3.575, 8.362, 7.633], [9.849, 10.177, 11.322], [6.461, 5.6, 6.355], [1.806, 2.367, 14.479], [6.073, 9.755, 7.026], [4.255, 4.102, 13.19], [9.519, 5.755, 8.92], [6.605, 8.215, 6.874], [3.15, 3.108, 7.391], [6.627, 10.364, 8.442], [1.504, 2.949, 9.32], [10.481, 7.232, 7.029], [4.647, 1.334, 22.781], [2.405, 1.724, 17.176], [1.145, 8.055, 24.171], [1.142, 9.309, 22.588], [8.582, 2.382, 19.23], [6.394, 5.47, 23.071], [6.339, 2.676, 20.648], [1.147, 6.584, 22.783], [6.393, 4.096, 24.541], [8.141, 9.311, 22.588], [9.894, 5.472, 23.071], [4.646, 2.803, 24.173], [4.907, 7.658, 19.294], [1.36, 3.881, 20.429], [9.929, 0.942, 18.774], [9.935, 4.937, 20.727], [8.144, 6.586, 22.781], [8.056, 5.064, 18.798], [4.45, 2.532, 18.706], [1.148, 4.058, 22.591], [7.753, 7.546, 19.545], [6.371, 10.127, 20.874], [2.986, 6.49, 19.199], [1.113, 8.977, 20.493], [2.849, 1.246, 19.124], [2.896, 1.656, 24.599], [2.894, 4.097, 24.549], [6.956, 3.4, 13.79], [7.978, 3.823, 20.441], [9.89, 1.657, 24.598], [2.896, 6.907, 24.599], [6.371, 5.239, 20.855], [6.415, 6.517, 16.915], [1.339, 0.823, 15.697], [1.031, 7.283, 19.174], [6.394, 9.347, 24.546], [8.145, 1.339, 22.772], [4.645, 6.586, 22.779], [1.135, 10.058, 18.78], [9.892, 0.221, 23.072], [4.659, 3.764, 20.413], [6.393, 6.905, 24.598], [9.894, 6.907, 24.597], [4.65, 9.31, 22.586], [4.642, 4.059, 22.59], [2.894, 0.221, 23.071], [2.871, 7.96, 20.682], [2.981, 2.653, 20.725], [1.144, 1.334, 22.788], [4.471, 9.246, 20.46], [4.646, 8.055, 24.171], [9.912, 0.015, 20.874], [2.895, 9.348, 24.54], [8.144, 2.805, 24.167], [6.294, 6.277, 18.859], [0.867, 2.187, 19.508], [8.145, 4.063, 22.585], [6.399, 1.654, 24.596], [8.144, 8.056, 24.172], [9.893, 4.099, 24.542], [6.397, 0.218, 23.07], [2.956, 5.231, 20.963], [1.846, 4.737, 18.701], [9.573, 6.535, 19.309], [8.236, 9.269, 20.48], [8.272, 10.244, 18.758], [1.144, 2.807, 24.175], [2.798, 10.476, 20.925], [2.895, 5.469, 23.076], [9.889, 9.348, 24.543], [9.834, 7.958, 20.788], [10.166, 0.962, 16.776], [2.167, 8.675, 13.253], [9.646, 6.874, 17.335], [5.82, 9.406, 13.196], [6.377, 1.144, 19.02], [2.982, 6.985, 17.219], [8.276, 5.589, 16.163], [6.911, 7.015, 13.323], [4.375, 10.39, 18.855], [4.459, 8.283, 16.188], [1.024, 8.183, 17.079], [8.529, 2.906, 12.006], [3.271, 3.836, 17.179], [2.23, 9.566, 15.739], [4.587, 5.093, 18.81], [8.169, 1.8, 15.04], [9.727, 3.045, 14.008]]}, "structure_after_r2SCAN": {"cell_angstrom": [10.5, 10.5, 30.0], "elements": "O O O O O O O O O O Si O O Si O Si O Si Si Si O O Si O Si Si O O O O O O O O O Si Si Si Si O O O O Si Si Si Si O O O O O O Si O Si Si Si O Si Si O O O Si O O O O O O O O O Hf O O Hf O O O O Hf Hf O Hf Hf O O O O O O O Hf Hf Hf O O O Hf O O O O Hf O O O O O Hf Hf O O O O Hf O O O Hf Hf O O Hf Hf O O O Hf O Hf O O Hf Hf O Hf O Hf O O O Pb O O Ca O Pb O O Pb Ca Ca Ca O O Pb O", "tags": "1111110101100110011011001100011111101000000011001010110101000101010000002122121222221111211211111221122111122212122222112121221122222111112122111111111111111111", "positions_angstrom": [[1.073, 6.802, 11.796], [4.326, 7.293, 13.684], [0.357, -0.028, 13.498], [1.466, 0.566, 10.28], [9.926, 4.759, 11.367], [1.174, 4.583, 13.352], [4.453, 9.65, 7.163], [8.343, 0.793, 13.113], [8.537, 1.467, 6.714], [8.535, 6.992, 11.116], [4.138, 4.106, 11.511], [7.376, 3.233, 5.401], [0.946, 4.693, 7.403], [5.677, 3.088, 13.027], [5.822, 0.22, 11.02], [6.876, 3.673, 9.325], [5.668, 2.308, 6.926], [5.073, 0.155, 12.483], [1.734, 2.147, 10.702], [7.638, 4.477, 6.442], [7.645, 4.607, 10.388], [7.084, 2.086, 9.706], [7.037, 1.801, 6.186], [3.736, 7.984, 9.222], [0.802, 2.996, 13.504], [0.038, 10.334, 9.887], [4.227, 7.091, 6.815], [0.634, 2.072, 6.994], [2.06, 8.692, 7.296], [8.936, 8.713, 13.19], [5.619, 3.361, 11.378], [4.014, 5.512, 10.68], [5.422, 1.516, 13.353], [0.676, 2.411, 11.926], [9.519, 6.2, 13.443], [10.15, 5.696, 7.427], [8.488, 7.262, 12.732], [1.544, 3.213, 7.732], [5.978, 0.838, 9.573], [6.539, 0.26, 5.809], [0.088, 8.867, 9.129], [5.784, 6.479, 8.792], [7.687, 3.846, 7.94], [4.573, 2.698, 8.052], [5.59, 7.795, 12.854], [4.704, 6.869, 9.991], [0.469, 8.68, 7.547], [9.09, 5.178, 6.302], [5.408, 7.614, 11.23], [5.279, 3.87, 8.967], [3.512, 10.484, 12.398], [10.352, 9.984, 6.771], [3.082, 2.922, 11.182], [9.462, 10.185, 12.782], [9.738, 0.863, 8.901], [0.309, 5.651, 12.494], [5.798, 6.813, 7.184], [8.939, 5.611, 10.389], [4.536, 1.378, 9.008], [9.944, 0.983, 7.301], [3.575, 8.362, 7.633], [9.612, 10.182, 11.169], [6.461, 5.6, 6.355], [1.863, 2.261, 14.447], [6.073, 9.755, 7.026], [4.344, 4.086, 13.182], [9.519, 5.755, 8.92], [6.605, 8.215, 6.874], [3.15, 3.108, 7.391], [6.627, 10.364, 8.442], [1.504, 2.949, 9.32], [10.481, 7.232, 7.029], [4.552, 0.686, 22.25], [2.347, 1.158, 16.802], [1.05, 7.407, 23.64], [1.047, 8.66, 22.057], [8.51, 1.774, 18.72], [6.299, 4.822, 22.54], [6.268, 2.068, 20.123], [1.052, 5.935, 22.252], [6.298, 3.447, 24.01], [8.046, 8.662, 22.057], [9.799, 4.824, 22.54], [4.552, 2.155, 23.642], [4.841, 7.025, 18.826], [1.261, 3.275, 19.902], [9.847, 0.321, 18.317], [9.844, 4.316, 20.204], [8.049, 5.938, 22.25], [7.966, 4.455, 18.246], [4.395, 1.91, 18.224], [1.053, 3.409, 22.06], [7.649, 6.924, 19.032], [6.28, 9.507, 20.347], [2.898, 5.874, 18.682], [1.02, 8.341, 19.961], [2.794, 0.651, 18.69], [2.801, 1.007, 24.067], [2.799, 3.448, 24.018], [7.103, 3.465, 13.6], [7.895, 3.222, 19.909], [9.795, 1.009, 24.067], [2.802, 6.259, 24.068], [6.275, 4.617, 20.323], [6.246, 6.053, 16.422], [1.298, 0.419, 15.295], [0.95, 6.65, 18.656], [6.299, 8.699, 24.015], [8.05, 0.69, 22.241], [4.55, 5.937, 22.248], [1.019, 9.432, 18.243], [9.797, -0.427, 22.541], [4.578, 3.151, 19.886], [6.298, 6.256, 24.067], [9.8, 6.258, 24.066], [4.556, 8.662, 22.055], [4.547, 3.41, 22.059], [2.799, -0.427, 22.54], [2.779, 7.339, 20.154], [2.899, 2.05, 20.236], [1.049, 0.685, 22.257], [4.385, 8.616, 19.95], [4.551, 7.406, 23.64], [9.814, -0.612, 20.341], [2.8, 8.7, 24.009], [8.05, 2.157, 23.636], [6.206, 5.646, 18.348], [0.776, 1.555, 19.052], [8.05, 3.414, 22.054], [6.304, 1.006, 24.064], [8.049, 7.407, 23.641], [9.798, 3.45, 24.011], [6.302, -0.43, 22.539], [2.865, 4.609, 20.433], [1.748, 4.12, 18.168], [9.482, 5.936, 18.767], [8.132, 8.64, 19.946], [8.187, 9.629, 18.23], [1.05, 2.158, 23.644], [2.699, 9.839, 20.41], [2.8, 4.82, 22.544], [9.795, 8.7, 24.012], [9.739, 7.339, 20.25], [10.056, 0.518, 16.275], [2.305, 8.604, 12.899], [9.548, 6.405, 16.844], [5.844, 9.378, 13.174], [6.293, 0.541, 18.497], [2.942, 6.484, 16.751], [8.15, 5.206, 15.582], [6.979, 6.995, 13.265], [4.285, 9.762, 18.35], [4.555, 7.798, 16.0], [0.975, 7.608, 16.553], [8.62, 2.764, 11.971], [3.148, 3.229, 16.588], [2.068, 9.112, 15.239], [4.499, 4.473, 18.26], [8.225, 1.71, 15.12], [9.781, 2.929, 14.034]]}, "run_times": ["melt and quench of 2 cells with the learned potential PET-MAD, 64 runs (160 atoms): 2,418 to 5,605 s each on 4 vCPUs (AMD EPYC, Intel Xeon).", "r²SCAN relaxation, 128 runs (160 atoms): 101 to 1,026 s each on 16 vCPUs (AMD EPYC, Intel Xeon).", "HSE06 single point, 4 runs (160 atoms): 413 to 654 s each on 16 vCPUs (AMD EPYC)."]}